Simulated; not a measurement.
{"formula": "Ag3(SO4)F", "space_group": "P-43m", "property": "band gap under pressure", "method": {"name": "r²SCAN, from cells of slightly less and more volume with the shape and atoms relaxed, at 0 K", "program": "dft", "known_error": "In our tests of r²SCAN on nine mostly stiff crystals without moments, the gap's dE/d ln V was on average 1.0 eV from the measured one and its dE/dP 7 meV per GPa, though a soft crystal's error per GPa can be many times that."}, "notes": ["The remaining notes are on the crystal's structure and ground state.", "r²SCAN puts Cu's and Ag's filled d levels too high, so such a compound's gap is typically 0.8 to 1.5 eV too narrow, and can close."], "caution": "Some of these results are doubtful; see the notes after them.", "values": {"gap_slope_with_pressure_meV_per_GPa": -6.3, "gap_slope_with_log_volume_eV": 0.47, "least_direct_gap_slope_with_log_volume_eV": -0.53, "hydrostatic_bulk_modulus_GPa": 74.0}, "structure": {"cell": {"a": 4.995}, "sites": [["Ag", "3c", 0, 0.5, 0.5], ["S", "1a", 0, 0, 0], ["O", "4e", 0.1717, 0.1717, 0.1717], ["F", "1b", 0.5, 0.5, 0.5]], "relaxed_in": "r²SCAN", "starting_structure": "a calculated one, made by putting other elements into a structure from the Materials Project or the Crystallography Open Database and relaxing it with the learned potential PET-OMat"}, "ground_state": {"method": "r²SCAN", "program": "dft", "energy_above_hull_meV_per_atom": 7, "band_gap_eV": 1.22, "magnetic_order": "none"}, "notes_on_the_results": {"notes": ["With 2% less and more volume (steps of 0.02 in ln V), and the shape and atoms relaxed, the pressure changes by +1.56 and −1.40 GPa, which is a bulk modulus of 74.0 GPa.", "The r²SCAN gap changes by −9 meV when squeezed and by +9 meV when stretched, so dE/d ln V is 0.47 eV and dE/dP is −6.3 meV per GPa.", "The least direct gap changes by +12 meV when squeezed and by −10 meV when stretched, so its dE/d ln V is −0.53 eV and its dE/dP is 7.2 meV per GPa.", "A slope of under 1 eV in the volume is within the method's error, so even its sign is unsure."]}, "run_times": {"this_property": ["r²SCAN relaxation in a fixed cell, 3 runs (9 atoms, 500 k-points): from 13 s (1 step) to 22 s (3 steps) on 4 vCPUs (AMD EPYC), summing to 56 s.", "r²SCAN single point with band energies, 3 runs (9 atoms, 5×5×5 k-mesh, bands at 14 k-points): 7 s each on 4 vCPUs (AMD EPYC), summing to 21 s.", "Together these used 5.1 vCPU-minutes."]}}